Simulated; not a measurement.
{"material": "amorphous Al₅₉Ti₂₉Hf₁₂ oxide", "nominal_atomic_percent": {"Al": 21.81, "Hf": 4.44, "O": 63.03, "Ti": 10.72}, "how_its_cells_were_made": "The learned potential PET-MAD-S 1.6 cooled 6 melts of about 101 atoms (starting temperature 3000 to 3500 K) at 66 to 77 K/ps, with its pressure corrected to DFT's, to 45% of their starting temperature, and then to 300 K in a few ps. VASP, in r²SCAN+rVV10 without spin, then relaxed each glass's atoms and volume at 0 K. Springs kept the hot anions from pairing. So fast a quench leaves more disorder than a real glass has, and the composition may really crystallise or unmix.", "cell": "Number 5 of 6. One cell's values scatter about the glass's.", "atoms_in_the_cell": {"Al": 22, "Hf": 4, "O": 63, "Ti": 11}, "structure": {"method": "A learned potential's quench, last relaxed in r²SCAN+rVV10 by our DFT code.", "cubic_cell_side_angstrom": 10.322, "positions_angstrom": {"Al": [[9.43, 4.98, 1.48], [0.83, 2.21, 6.71], [4.16, 6.52, 9.93], [2.67, 4.74, 5.57], [8.55, 7.39, 1.0], [5.2, 5.65, 7.44], [1.09, 6.41, 9.82], [5.48, 8.72, 7.78], [6.46, 2.97, 7.57], [10.22, 9.54, 5.61], [9.81, 4.77, 4.93], [6.57, 4.66, 5.05], [7.38, 9.67, 10.2], [4.5, 3.5, 3.43], [5.88, 10.25, 5.17], [2.62, 4.04, 8.71], [6.19, 6.31, 2.38], [0.26, 3.48, 9.87], [8.77, 1.95, 8.66], [5.46, 1.2, 9.5], [0.31, 7.32, 3.2], [3.84, 6.86, 4.37]], "Hf": [[2.76, 9.2, 9.27], [4.99, 9.12, 1.87], [8.54, 1.99, 5.29], [6.86, 4.3, 10.31]], "O": [[1.08, 5.49, 5.92], [2.31, 1.18, 6.77], [5.6, 3.61, 6.1], [3.22, 3.4, 2.19], [8.63, 9.36, 4.7], [9.62, 2.06, 0.12], [7.83, 5.83, 1.61], [6.18, 9.8, 3.49], [6.51, 6.08, 6.13], [5.54, 2.14, 3.24], [5.49, 5.75, 0.71], [6.89, 8.29, 1.41], [0.37, 7.87, 4.88], [4.24, 0.56, 5.42], [3.79, 9.27, 7.57], [0.79, 9.58, 9.7], [7.44, 3.23, 1.63], [6.85, 1.16, 5.82], [1.66, 8.24, 2.48], [3.96, 5.1, 8.74], [2.25, 2.79, 9.95], [8.18, 2.78, 7.17], [1.03, 0.71, 1.81], [9.02, 8.49, 6.85], [0.13, 2.54, 8.29], [6.4, 4.58, 8.37], [9.92, 0.86, 6.27], [10.18, 6.54, 0.79], [8.76, 0.17, 9.04], [4.13, 8.31, 0.27], [10.26, 5.52, 3.26], [3.3, 8.47, 4.83], [9.05, 6.15, 5.87], [3.96, 5.94, 5.97], [9.29, 8.16, 2.44], [3.42, 3.28, 4.81], [5.61, 4.92, 3.55], [7.25, 7.19, 3.86], [4.94, 2.71, 0.27], [2.67, 5.61, 3.81], [4.79, 7.36, 2.93], [6.19, 8.76, 6.15], [2.59, 5.83, 0.86], [1.34, 10.26, 4.62], [8.25, 1.15, 3.38], [0.07, 7.12, 8.47], [2.51, 3.56, 7.01], [2.51, 7.25, 9.18], [8.14, 3.99, 4.64], [8.38, 8.18, 9.75], [5.3, 7.14, 8.45], [8.49, 10.24, 1.28], [3.73, 0.55, 9.94], [0.56, 3.95, 1.37], [7.04, 2.25, 9.29], [6.11, 0.42, 0.85], [6.16, 9.89, 8.89], [8.9, 4.4, 10.1], [1.17, 8.98, 6.97], [3.6, 0.22, 2.3], [1.12, 4.84, 9.1], [4.92, 1.98, 7.9], [0.14, 3.15, 5.33]], "Ti": [[3.89, 2.18, 6.34], [2.72, 9.7, 6.01], [8.01, 9.42, 3.06], [2.01, 4.83, 2.17], [7.6, 7.48, 5.56], [3.39, 2.01, 0.78], [10.09, 0.44, 0.55], [0.26, 6.97, 6.55], [6.9, 1.68, 2.2], [1.97, 9.93, 2.94], [9.66, 8.85, 8.51]]}}, "density": {"method": "The volume that VASP's r²SCAN+rVV10 gave after the learned potential's quench.", "known_error": "It was 4% from the measured density (root mean square) in 45 oxide glasses and dense films.", "g_per_cm3": 4.29}, "thermal_conductivity": {"method": "Calculated by the harmonic theory of Allen and Feldman, in r²SCAN+rVV10 without spin, by our plane-wave PAW DFT code. That relaxed the cell's atoms again at its volume, to 0.003 eV/Å, and found its force constants by perturbation theory, at 500 eV and Γ. They were interpolated to 4×4×4 wavevectors, with the long-ranged forces of the Born charges. A mode's diffusivity sums its couplings to the others by the heat flux, and we gave that sum's delta function a Gaussian's standard deviation of 1.4 meV, which is four spacings of the lower half of the modes. The modes have Bose–Einstein statistics, and the structure is frozen at every temperature. Anharmonicity, the long free paths of sound waves, any electrons' heat and a film's interfaces are left out.", "known_error": "It usually reads low, and it failed its check on films. For about 55 bulk oxide glasses at room temperature, it gave a median 0.8 of the measured value, and 0.65 to 1.1 for eight in ten. About a quarter of those were measured as diffusivities, which we multiplied by our own heat capacities. For 19 oxide and nitride films the median was 0.8 too, but that range was 0.5 to 1.6, and it predicted the changes between one laboratory's films no better than assuming none. In–Zn and In–Ga–Zn oxides read 0.45 to 0.75, and no oxide of Hf or Zr could be checked. Other temperatures are nearly unchecked, and the cold values can be much lower still, as Si₃N₄'s was at 100 K.", "at_300_k_w_per_m_k": 1.2, "along_x_y_and_z_at_300_k_w_per_m_k": [1.19, 1.24, 1.18], "by_temperature_w_per_m_k": {"100 K": 0.472, "150 K": 0.736, "200 K": 0.941, "250 K": 1.09, "300 K": 1.2, "400 K": 1.35, "500 K": 1.43, "600 K": 1.48}}, "dielectric_response": {"method": "Perturbation theory in r²SCAN+rVV10 by our DFT code, on a shifted 2×2×2 mesh, with the ions' part from the harmonic modes at Γ. One soft mode can dominate that part in a cell.", "known_error": "These weren't themselves checked against measurements. In 356 oxide cells both constants were a median 2% above those of a method in VASP, whose static constant erred by about 25% against measured oxides. That one was 1.6 to 1.8 times too high for five of nine films with much La or Zr, and only 0.4 to 0.6 of the four highest measured constants, those of Nb₂O₅, SrTa₂O₆, LaLuO₃ and a bismuth borate.", "electronic_dielectric_constant": 3.77, "static_dielectric_constant": 15.4, "mean_born_charges_e": {"Al": 3.08, "Hf": 4.91, "O": -2.15, "Ti": 4.35}}, "run_times": ["r²SCAN+rVV10 relaxation, perturbation theory with a field and Allen–Feldman sums in our DFT code (100 atoms): 405 s on 16 vCPUs (AMD EPYC)."]}